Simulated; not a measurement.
{"formula": "Ta2SeS3", "space_group": "P-6m2", "property": "relaxed structure and formation energy", "method": {"name": "r²SCAN+rVV10", "program": "dft", "known_error": "On layered crystals in our tests, it missed measured formation enthalpies by 0.08 eV per atom and volumes by 1.9% on average. Its competing phases and elements may have used any of our builds. Put on one zero, their energies agreed within 0.13 meV per atom in nine of ten, but about one magnetic run in fifty ended in another state."}, "notes": ["A learned potential took the relaxation's first steps, and DFT finished it. No distortion of lower symmetry was looked for, except any that an order of spins or orbitals brings, so the crystal may be unstable against one.", "The values with spin–orbit coupling rest on a further run, with no atom moved and the spins started along c. All the others leave it out.", "The hull is built from a list of measured and predicted phases of these elements, in the same method. Most of those were relaxed by a learned potential and then loosely by DFT, which in a few left the potential's cell as it was.", "In our tests the cohesive energies of 22 transition metals missed by 0.4 eV per atom on average, and a compound carries its elements' errors in proportion.", "The states at the Fermi level are averaged over about 0.1 eV.", "A label such as Ta1 counts that element's sites, in the structure's order.", "The formation energy is relative to bcc Ta, trigonal Se and orthorhombic S₈.", "Our list of phases has no other structure of this formula, so none was compared.", "The magnetic orders were compared without spin–orbit coupling, which is strong on Ta, and can change which is lowest."], "caution": "Some of these results are doubtful; see the notes after them.", "values": {"formation_energy_eV_per_atom": -1.133, "energy_above_hull_meV_per_atom": 13, "cohesive_energy_eV_per_atom": 5.9, "band_gap_eV": 0.0, "states_at_fermi_level_per_eV_per_atom": 0.47, "unenhanced_sommerfeld_coefficient_mJ_per_K2_per_mol_of_atoms": 1.11, "density_g_per_cm3": 7.31, "volume_Å3_per_atom": 20.34, "magnetic_order": "ferromagnetic", "kind_of_order_is_decided_in_this_method": false, "net_moment_μB_per_formula_unit": 1.41, "formation_energy_with_spin_orbit_eV_per_atom": -1.129, "band_gap_with_spin_orbit_eV": 0.0, "states_at_fermi_level_with_spin_orbit_per_eV_per_atom": 0.61, "dimensions_of_bonding": 2, "is_polar": false, "nearest_neighbours_Å": {"Ta–S": 2.48, "Ta–Se": 2.58}, "neighbours": {"Ta1 and Ta3": "6 S at 2.48 Å and 6 Ta at 3.36 Å [TaS₆ trigonal prism]", "Ta2": "6 Se at 2.58 Å and 6 Ta at 3.36 Å [TaSe₆ trigonal prism]", "Se": "3 Ta at 2.58 Å", "S1, S2 and S3": "3 Ta at 2.48 Å"}, "lowest_mixture_of_other_formulas": [{"formula": "Ta27S50", "space_group": "P1", "share_of_atoms": 0.77, "formation_energy_eV_per_atom": -1.245, "structure_is_from": "the Materials Project"}, {"formula": "TaSe3", "space_group": "P2_1/m", "share_of_atoms": 0.16, "formation_energy_eV_per_atom": -0.762, "structure_is_from": "the Materials Project"}, {"formula": "TaSe2", "space_group": "P6_3/mmc", "share_of_atoms": 0.07, "formation_energy_eV_per_atom": -0.938, "structure_is_from": "the Materials Project"}], "energy_above_that_mixture_meV_per_atom": 13}, "structure": {"cell": {"a": 3.357, "c": 25.005}, "sites": [["Ta", "1a", 0, 0, 0], ["Ta", "1b", 0, 0, 0.5], ["Ta", "2h", "1/3", "2/3", 0.2456], ["Se", "2h", "1/3", "2/3", 0.4321], ["S", "2g", 0, 0, 0.1838], ["S", "2g", 0, 0, 0.3075], ["S", "2h", "1/3", "2/3", 0.0618]], "relaxed_in": "r²SCAN+rVV10", "before_relaxation": {"source": "a calculated one from the Alexandria database", "space_group": "P-6m2", "cell": {"a": 3.372, "c": 27.528}, "sites": [["Ta", "1a", 0, 0, 0], ["Ta", "1b", 0, 0, 0.5], ["Ta", "2h", "1/3", "2/3", 0.2478], ["Se", "2h", "1/3", "2/3", 0.4377], ["S", "2g", 0, 0, 0.1915], ["S", "2g", 0, 0, 0.3044], ["S", "2h", "1/3", "2/3", 0.0565]]}}, "notes_on_the_results": {"notes": ["Through their 6 S, Ta1 and Ta3 each share edges with 6 Ta. Through its 6 Se, Ta2 shares edges with 6 Ta.", "The strongest bonds, judged by their lengths, form layers, and the shortest contact between those is S–S at 3.61 Å.", "The magnetic order is undecided, since the lowest states are too close to rank with confidence. DFT often gives a metal weak moments that the real one lacks, so this one's may not be real."]}, "run_times": {"relaxation_and_ground_state": ["The learned potential PET-MAD, first guess at the structure, which DFT may not use (12 atoms): 18 s on 4 vCPUs (AMD EPYC).", "r²SCAN+rVV10 single point, 2 runs (12 atoms): 15 s (49 k-points, spin-polarised) and 20 s (288 k-points, light settings) on 4 vCPUs (AMD EPYC).", "r²SCAN+rVV10 single point, 14 runs (spin-polarised, light settings): from 11 s (12 atoms, 288 k-points) to 41 s (24 atoms, 144 k-points) on 16 vCPUs (AMD EPYC), summing to 4.8 min.", "r²SCAN+rVV10 relaxation, 3 runs (12 atoms, spin-polarised): from 29 s (450 k-points, 4 steps) to 39 s (242 k-points, 7 steps) on 16 vCPUs (AMD EPYC), summing to 1.7 min.", "r²SCAN+rVV10 single point with band energies (12 atoms, 450 k-points, bands at 106 k-points, spin-polarised): 31 s on 16 vCPUs (AMD EPYC).", "r²SCAN+rVV10 single point with density of states (12 atoms, 162 k-points, 1,296-point k-mesh for the density of states, spin-polarised): 27 s on 16 vCPUs (AMD EPYC).", "r²SCAN+rVV10+SOC single point with density of states (12 atoms, 162 k-points, 1,296-point k-mesh for the density of states): 68 s on 16 vCPUs (AMD EPYC).", "Together these used 2.4 vCPU-hours."]}}